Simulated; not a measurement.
{"formula": "GaBO3", "space_group": "R-3c", "property": "the gap and the moments in a hybrid functional", "method": {"name": "a hybrid functional, starting from the crystal as relaxed in r²SCAN", "program": "dft", "settings": {"hybrid": "r2SCAN0"}, "run_in": "r²SCAN0", "as_run": ["The DFT code calculated the crystal as relaxed in r²SCAN, with no atom moved, in r²SCAN0, which has 25% exact exchange at every range, with the rest of exchange and correlation from r²SCAN."], "in_general": "Bands and any moments are made self-consistent in the hybrid from the ground state's magnetic order, with atoms held and without spin–orbit coupling. The less a crystal screens, the more exact exchange it needs. In our tests against 125 nonmagnetic solids' measured gaps, HSE06 was mostly nearer where PBE0 gave under 5 eV, which averaged 0.5 too wide. PBE0 was nearer above. Beyond 6.5 eV both fell short. The DFT code gives the levels and the moments, and our own scripts find the band edges among them."}, "notes": ["The DFT code calculated the crystal as relaxed in r²SCAN, with no atom moved, in r²SCAN0, which has 25% exact exchange at every range, with the rest of exchange and correlation from r²SCAN."], "structure": {"cell": {"a": 4.572, "c": 14.198}, "sites": [["Ga", "6b", 0, 0, 0], ["B", "6a", 0, 0, 0.25], ["O", "18e", 0.301, 0, 0.25]], "relaxed_in": "r²SCAN", "starting_structure": "a measured one from the Crystallography Open Database"}, "values": {"band_gap_by_r²SCAN0_in_eV": 7.53}, "notes_on_the_results": {"notes": ["Band gap (r²SCAN0): 7.53 eV, direct, at Γ. r²SCAN's own gap is 5.03 eV, and direct."]}, "run_times": {"this_calculation": ["r²SCAN0 single point with band energies (10 atoms, 4×4×4 k-mesh, bands at 1 k-point): 12 s on 16 vCPUs (Intel Xeon)."]}}